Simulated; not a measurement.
{"series": "Metals through graphene with a divacancy", "what_changes": "the metal", "about": "These values are gathered from the members' own records, and the series may have further members that aren't given here. A pair of members is compared in the methods that have both. The methods disagree on it if two put it in opposite orders, each by more than any stated margin, and it's otherwise too close to tell if one is within that margin. Signs are counted likewise. A percentage is null where the mean size is within the margin. Agreement between methods doesn't show that they're right.", "quantities": [{"quantity": "the barrier for one neutral atom to pass through, from where it lands on the upper face (0 where it falls into the opening; a low one can hide a deep trap, as it leaves out the energy to get away), in eV", "methods_and_checks": ["Plane-wave PAW DFT in our DFT code, on a neutral, free-standing sheet. r²SCAN+rVV10 (in TaS₂ and NbS₂, rev-vdW-DF2) relaxed the minima and paths, which the learned potential PET-MAD-S 1.6 proposed, and the other functionals are single points at its structures. The barriers are unchecked, as we found no measured one for a metal's passage through a known opening. Against related measurements, mostly on supported sheets or bulk crystals, r²SCAN+rVV10 missed two of our marks. Taking a top under the free atom's energy plus 0.3 eV as passable, it gave 4 of 5 reported outcomes (3 of them inferred with DFT's help), but not the only one that was blocked, Au at bilayer silica. For K on graphene it gave a binding 46% (0.46 eV) stronger, and a height just over 7% lower, than those on graphite, against marks of 25% and 7%. It met our marks on 6 bond lengths in graphene's holes (1.2% off on average; 4 are EXAFS fits of N-doped carbon powders) and on adatoms' sites and magnetism (5 of 6 right, but not Co's site). The search can miss a lower path or minimum. A second one, with other random starts and twice the effort, moved 5 of 58 random cases' barriers by over 0.1 eV: one down by 0.4 eV (53%), and four up by 8 to 14%. Another learned potential led DFT to a barrier over 0.1 eV lower in 2 of 27 (by 4 to 5%), and to such a deeper minimum in 1 of 28 (by 7% of its binding). Cells about twice as large moved 10 barriers by 0.05 eV on average (1.5% of their mean, but 45% of the smallest), and their binding energies by up to 7%, though the cases that depend most on the k-mesh weren't among them. In 4 cases VASP, on the same structures, differed by up to 0.02 eV in the barrier (at most 8%) and up to 0.13 eV in the binding energy (29% of that one)."], "members": [{"member": "Li", "r²SCAN+rVV10": 1.38, "HSE06+rVV10": 1.41, "rev-vdW-DF2": 1.43, "RPBE": 1.51}, {"member": "Na", "r²SCAN+rVV10": 4.07, "HSE06+rVV10": 4.24, "rev-vdW-DF2": 4.53, "RPBE": 4.99}, {"member": "Mg", "note": "A trap lies on the path, out of which the atom has to climb about 0.9 eV in r²SCAN+rVV10, more than the barrier from above. In r²SCAN+rVV10 the opening holds the atom 1.8 eV more tightly than the perfect sheet does, so getting away costs more than passing.", "r²SCAN+rVV10": 0.14, "HSE06+rVV10": 0.29, "rev-vdW-DF2": 0.25, "RPBE": 0.32}, {"member": "Al", "note": "A trap lies on the path, out of which the atom has to climb about 3.7 eV in r²SCAN+rVV10, more than the barrier from above. In r²SCAN+rVV10 the opening holds the atom 4.7 eV more tightly than the perfect sheet does, so getting away costs more than passing.", "r²SCAN+rVV10": 0.27, "HSE06+rVV10": 0.47, "rev-vdW-DF2": 0.44, "RPBE": 0.5}, {"member": "K", "r²SCAN+rVV10": 6.88, "HSE06+rVV10": 7.23, "rev-vdW-DF2": 7.14, "RPBE": 7.44}, {"member": "Ca", "r²SCAN+rVV10": 3.12, "HSE06+rVV10": 3.52, "rev-vdW-DF2": 3.25, "RPBE": 3.51}, {"member": "Sc", "note": "In r²SCAN+rVV10 the opening holds the atom 4.3 eV more tightly than the perfect sheet does, so getting away costs more than passing.", "r²SCAN+rVV10": 1.08, "HSE06+rVV10": 1.1, "rev-vdW-DF2": 1.08, "RPBE": 1.08}, {"member": "Ti", "note": "In r²SCAN+rVV10 the opening holds the atom 5.7 eV more tightly than the perfect sheet does, so getting away costs more than passing.", "r²SCAN+rVV10": 1.25, "HSE06+rVV10": 1.17, "rev-vdW-DF2": 1.31, "RPBE": 1.25}, {"member": "V", "note": "In r²SCAN+rVV10 the opening holds the atom 5.6 eV more tightly than the perfect sheet does, so getting away costs more than passing.", "r²SCAN+rVV10": 0.85, "HSE06+rVV10": 0.71, "rev-vdW-DF2": 0.98, "RPBE": 1.04}, {"member": "Cr", "note": "In r²SCAN+rVV10 the opening holds the atom 4.8 eV more tightly than the perfect sheet does, so getting away costs more than passing.", "r²SCAN+rVV10": 0.53, "HSE06+rVV10": 0.43, "rev-vdW-DF2": 0.49, "RPBE": 0.62}, {"member": "Mn", "note": "In r²SCAN+rVV10 the opening holds the atom 4.8 eV more tightly than the perfect sheet does, so getting away costs more than passing.", "r²SCAN+rVV10": 0.26, "HSE06+rVV10": 0.23, "rev-vdW-DF2": 0.24, "RPBE": 0.32}, {"member": "Fe", "note": "In r²SCAN+rVV10 the opening holds the atom 5.5 eV more tightly than the perfect sheet does, so getting away costs more than passing. The finer k-mesh moved r²SCAN+rVV10's barrier from 0.23 to 0.17 eV, so it probably depends on the cell's size too.", "r²SCAN+rVV10": 0.17, "HSE06+rVV10": 0.06, "rev-vdW-DF2": 0.23, "RPBE": 0.24}, {"member": "Co", "note": "A negative barrier means that those single points put the top's structure under the landing's, so that they show no barrier at that structure. In r²SCAN+rVV10 the opening holds the atom 5.3 eV more tightly than the perfect sheet does, so getting away costs more than passing.", "r²SCAN+rVV10": -0.03, "HSE06+rVV10": -0.06, "rev-vdW-DF2": 0.01, "RPBE": 0.01}, {"member": "Ni", "note": "From above the atom relaxes as far as it does from below, so no barrier was found on the way in. What holds it back is the depth of its minimum. In r²SCAN+rVV10 the opening holds the atom 5.3 eV more tightly than the perfect sheet does, so getting away costs more than passing.", "r²SCAN+rVV10": 0.0}, {"member": "Cu", "note": "From above the atom relaxes as far as it does from below, so no barrier was found on the way in. What holds it back is the depth of its minimum. In r²SCAN+rVV10 the opening holds the atom 5.2 eV more tightly than the perfect sheet does, so getting away costs more than passing.", "r²SCAN+rVV10": 0.0}, {"member": "Zn", "note": "A trap lies on the path, out of which the atom has to climb about 3.3 eV in r²SCAN+rVV10, more than the barrier from above.", "r²SCAN+rVV10": 0.24, "HSE06+rVV10": 0.48, "rev-vdW-DF2": 0.68, "RPBE": 0.91}, {"member": "Ga", "note": "A trap lies on the path, out of which the atom has to climb about 3.0 eV in r²SCAN+rVV10, more than the barrier from above. In r²SCAN+rVV10 the opening holds the atom 3.7 eV more tightly than the perfect sheet does, so getting away costs more than passing.", "r²SCAN+rVV10": 0.39, "HSE06+rVV10": 0.57, "rev-vdW-DF2": 0.55, "RPBE": 0.64}, {"member": "Sr", "note": "In r²SCAN+rVV10 the cell's moment is 0 μB at the upper landing and 2 at the top, so the barrier assumes that the spin changes freely on the way.", "r²SCAN+rVV10": 4.55, "HSE06+rVV10": 4.98, "rev-vdW-DF2": 4.62, "RPBE": 4.77}, {"member": "Y", "note": "In r²SCAN+rVV10 the opening holds the atom 4.0 eV more tightly than the perfect sheet does, so getting away costs more than passing.", "r²SCAN+rVV10": 2.32, "HSE06+rVV10": 2.43, "rev-vdW-DF2": 2.25, "RPBE": 2.16}, {"member": "Zr", "note": "In r²SCAN+rVV10 the opening holds the atom 6.3 eV more tightly than the perfect sheet does, so getting away costs more than passing.", "r²SCAN+rVV10": 2.36, "HSE06+rVV10": 2.41, "rev-vdW-DF2": 2.35, "RPBE": 2.2}, {"member": "Nb", "note": "In r²SCAN+rVV10 the opening holds the atom 7.0 eV more tightly than the perfect sheet does, so getting away costs more than passing.", "r²SCAN+rVV10": 2.27, "HSE06+rVV10": 2.2, "rev-vdW-DF2": 2.3, "RPBE": 2.28}, {"member": "Mo", "note": "In r²SCAN+rVV10 the opening holds the atom 6.5 eV more tightly than the perfect sheet does, so getting away costs more than passing.", "r²SCAN+rVV10": 1.75, "HSE06+rVV10": 1.59, "rev-vdW-DF2": 1.73, "RPBE": 1.86}, {"member": "Ru", "note": "In r²SCAN+rVV10 the opening holds the atom 6.3 eV more tightly than the perfect sheet does, so getting away costs more than passing.", "r²SCAN+rVV10": 1.41, "HSE06+rVV10": 1.36, "rev-vdW-DF2": 1.44, "RPBE": 1.66}, {"member": "Rh", "note": "In r²SCAN+rVV10 the opening holds the atom 5.5 eV more tightly than the perfect sheet does, so getting away costs more than passing.", "r²SCAN+rVV10": 0.7, "HSE06+rVV10": 0.63, "rev-vdW-DF2": 0.71, "RPBE": 0.88}, {"member": "Pd", "note": "In r²SCAN+rVV10 the opening holds the atom 3.5 eV more tightly than the perfect sheet does, so getting away costs more than passing.", "r²SCAN+rVV10": 0.13, "HSE06+rVV10": 0.07, "rev-vdW-DF2": 0.14, "RPBE": 0.18}, {"member": "Ag", "note": "A trap lies on the path, out of which the atom has to climb about 2.1 eV in r²SCAN+rVV10, more than the barrier from above. In r²SCAN+rVV10 the opening holds the atom 2.8 eV more tightly than the perfect sheet does, so getting away costs more than passing.", "r²SCAN+rVV10": 0.1, "HSE06+rVV10": 0.32, "rev-vdW-DF2": 0.2, "RPBE": 0.46}, {"member": "Cd", "note": "A trap lies on the path, out of which the atom has to climb about 2.0 eV in r²SCAN+rVV10, more than the barrier from above.", "r²SCAN+rVV10": 0.9, "HSE06+rVV10": 1.16, "rev-vdW-DF2": 1.34, "RPBE": 1.71}, {"member": "In", "note": "A trap lies on the path, out of which the atom has to climb about 1.0 eV in r²SCAN+rVV10, more than the barrier from above. In r²SCAN+rVV10 the opening holds the atom 1.5 eV more tightly than the perfect sheet does, so getting away costs more than passing.", "r²SCAN+rVV10": 0.5, "HSE06+rVV10": 0.83, "rev-vdW-DF2": 0.9, "RPBE": 1.2}, {"member": "Sn", "note": "A trap lies on the path, out of which the atom has to climb about 2.2 eV in r²SCAN+rVV10, more than the barrier from above. The highest hop stays outside the sheet, on one face, so the crossing itself is easier than the barrier. In r²SCAN+rVV10 the opening holds the atom 3.5 eV more tightly than the perfect sheet does, so getting away costs more than passing.", "r²SCAN+rVV10": 0.39, "HSE06+rVV10": 0.46, "rev-vdW-DF2": 0.42, "RPBE": 0.44}, {"member": "Sb", "note": "In r²SCAN+rVV10 the opening holds the atom 4.0 eV more tightly than the perfect sheet does, so getting away costs more than passing.", "r²SCAN+rVV10": 0.99, "HSE06+rVV10": 0.78, "rev-vdW-DF2": 1.07, "RPBE": 1.18}, {"member": "Cs", "r²SCAN+rVV10": 8.05, "HSE06+rVV10": 8.19, "rev-vdW-DF2": 7.94, "RPBE": 8.33}, {"member": "Hf", "note": "In r²SCAN+rVV10 the opening holds the atom 7.0 eV more tightly than the perfect sheet does, so getting away costs more than passing.", "r²SCAN+rVV10": 2.06, "HSE06+rVV10": 2.11, "rev-vdW-DF2": 2.13, "RPBE": 1.98}, {"member": "W", "note": "In r²SCAN+rVV10 the cell's moment is 0 μB at the upper landing and 2 at the top, so the barrier assumes that the spin changes freely on the way. In r²SCAN+rVV10 the opening holds the atom 7.9 eV more tightly than the perfect sheet does, so getting away costs more than passing.", "r²SCAN+rVV10": 1.5, "HSE06+rVV10": 1.37, "rev-vdW-DF2": 1.79, "RPBE": 1.73}, {"member": "Re", "note": "In r²SCAN+rVV10 the opening holds the atom 8.2 eV more tightly than the perfect sheet does, so getting away costs more than passing.", "r²SCAN+rVV10": 1.54, "HSE06+rVV10": 1.48, "rev-vdW-DF2": 1.63, "RPBE": 1.74}, {"member": "Ir", "note": "In r²SCAN+rVV10 the opening holds the atom 7.4 eV more tightly than the perfect sheet does, so getting away costs more than passing.", "r²SCAN+rVV10": 0.74, "HSE06+rVV10": 0.7, "rev-vdW-DF2": 0.77, "RPBE": 0.96}, {"member": "Pt", "note": "In r²SCAN+rVV10 the opening holds the atom 6.0 eV more tightly than the perfect sheet does, so getting away costs more than passing.", "r²SCAN+rVV10": 0.14, "HSE06+rVV10": 0.08, "rev-vdW-DF2": 0.18, "RPBE": 0.22}, {"member": "Au", "note": "In r²SCAN+rVV10 the opening holds the atom 4.6 eV more tightly than the perfect sheet does, so getting away costs more than passing.", "r²SCAN+rVV10": 0.0, "HSE06+rVV10": 0.0, "rev-vdW-DF2": 0.0, "RPBE": 0.0}, {"member": "Pb", "note": "A trap lies on the path, out of which the atom has to climb about 1.3 eV in r²SCAN+rVV10, more than the barrier from above. The highest hop stays outside the sheet, on one face, so the crossing itself is easier than the barrier. In r²SCAN+rVV10 the opening holds the atom 2.5 eV more tightly than the perfect sheet does, so getting away costs more than passing.", "r²SCAN+rVV10": 0.34, "HSE06+rVV10": 0.49, "rev-vdW-DF2": 0.43, "RPBE": 0.5}, {"member": "Bi", "note": "In r²SCAN+rVV10 the opening holds the atom 3.0 eV more tightly than the perfect sheet does, so getting away costs more than passing.", "r²SCAN+rVV10": 2.52, "HSE06+rVV10": 2.31, "rev-vdW-DF2": 2.55, "RPBE": 2.71}], "agreement": {"margin": 0.1, "all methods": {"on_each_member's_sign": {"agree": 31, "disagree": 0, "too_close_to_tell": 6}, "on_each_pair's_order": {"agree": 579, "disagree": 16, "too_close_to_tell": 71}}, "HSE06+rVV10 against r²SCAN+rVV10": {"on_each_member's_sign": {"agree": 31, "disagree": 0, "too_close_to_tell": 6}, "on_each_pair's_order": {"agree": 598, "disagree": 5, "too_close_to_tell": 63}, "mean_difference": 0.0524, "mean_absolute_difference_as_percent_of_the_mean_size": 9.2, "mean_absolute_difference_in_changes_between_members_as_percent_of_their_mean_size": 11.0}, "rev-vdW-DF2 against r²SCAN+rVV10": {"on_each_member's_sign": {"agree": 34, "disagree": 0, "too_close_to_tell": 3}, "on_each_pair's_order": {"agree": 603, "disagree": 6, "too_close_to_tell": 57}, "mean_difference": 0.0984, "mean_absolute_difference_as_percent_of_the_mean_size": 7.5, "mean_absolute_difference_in_changes_between_members_as_percent_of_their_mean_size": 8.3}, "RPBE against r²SCAN+rVV10": {"on_each_member's_sign": {"agree": 34, "disagree": 0, "too_close_to_tell": 3}, "on_each_pair's_order": {"agree": 599, "disagree": 12, "too_close_to_tell": 55}, "mean_difference": 0.207, "mean_absolute_difference_as_percent_of_the_mean_size": 15.1, "mean_absolute_difference_in_changes_between_members_as_percent_of_their_mean_size": 14.7}}}, {"quantity": "the atom's binding energy in the deepest minimum that was found at the opening with the sheet's atoms in their places, from the free atom (positive where it binds), in eV", "methods_and_checks": ["Plane-wave PAW DFT in our DFT code, on a neutral, free-standing sheet. r²SCAN+rVV10 (in TaS₂ and NbS₂, rev-vdW-DF2) relaxed the minima and paths, which the learned potential PET-MAD-S 1.6 proposed, and the other functionals are single points at its structures. The barriers are unchecked, as we found no measured one for a metal's passage through a known opening. Against related measurements, mostly on supported sheets or bulk crystals, r²SCAN+rVV10 missed two of our marks. Taking a top under the free atom's energy plus 0.3 eV as passable, it gave 4 of 5 reported outcomes (3 of them inferred with DFT's help), but not the only one that was blocked, Au at bilayer silica. For K on graphene it gave a binding 46% (0.46 eV) stronger, and a height just over 7% lower, than those on graphite, against marks of 25% and 7%. It met our marks on 6 bond lengths in graphene's holes (1.2% off on average; 4 are EXAFS fits of N-doped carbon powders) and on adatoms' sites and magnetism (5 of 6 right, but not Co's site). The search can miss a lower path or minimum. A second one, with other random starts and twice the effort, moved 5 of 58 random cases' barriers by over 0.1 eV: one down by 0.4 eV (53%), and four up by 8 to 14%. Another learned potential led DFT to a barrier over 0.1 eV lower in 2 of 27 (by 4 to 5%), and to such a deeper minimum in 1 of 28 (by 7% of its binding). Cells about twice as large moved 10 barriers by 0.05 eV on average (1.5% of their mean, but 45% of the smallest), and their binding energies by up to 7%, though the cases that depend most on the k-mesh weren't among them. In 4 cases VASP, on the same structures, differed by up to 0.02 eV in the barrier (at most 8%) and up to 0.13 eV in the binding energy (29% of that one)."], "members": [{"member": "Li", "r²SCAN+rVV10": 2.43, "HSE06+rVV10": 2.39, "rev-vdW-DF2": 2.3, "RPBE": 2.04}, {"member": "Na", "r²SCAN+rVV10": 2.03, "HSE06+rVV10": 1.95, "rev-vdW-DF2": 1.77, "RPBE": 1.51}, {"member": "Mg", "r²SCAN+rVV10": 1.98, "HSE06+rVV10": 1.72, "rev-vdW-DF2": 1.09, "RPBE": 0.47}, {"member": "Al", "r²SCAN+rVV10": 5.77, "HSE06+rVV10": 5.74, "rev-vdW-DF2": 4.9, "RPBE": 4.13}, {"member": "K", "r²SCAN+rVV10": 2.42, "HSE06+rVV10": 2.35, "rev-vdW-DF2": 2.17, "RPBE": 1.81}, {"member": "Ca", "r²SCAN+rVV10": 3.34, "HSE06+rVV10": 3.12, "rev-vdW-DF2": 2.86, "RPBE": 2.31}, {"member": "Sc", "r²SCAN+rVV10": 5.89, "HSE06+rVV10": 5.66, "rev-vdW-DF2": 5.28, "RPBE": 4.41}, {"member": "Ti", "r²SCAN+rVV10": 7.18, "HSE06+rVV10": 7.09, "rev-vdW-DF2": 7.05, "RPBE": 6.11}, {"member": "V", "r²SCAN+rVV10": 6.67, "HSE06+rVV10": 6.3, "rev-vdW-DF2": 6.59, "RPBE": 5.62}, {"member": "Cr", "r²SCAN+rVV10": 5.19, "HSE06+rVV10": 4.71, "rev-vdW-DF2": 5.07, "RPBE": 4.15}, {"member": "Mn", "r²SCAN+rVV10": 5.24, "HSE06+rVV10": 4.6, "rev-vdW-DF2": 4.89, "RPBE": 4.03}, {"member": "Fe", "note": "The finer k-mesh moved r²SCAN+rVV10's barrier from 0.23 to 0.17 eV, so it probably depends on the cell's size too.", "r²SCAN+rVV10": 6.2, "HSE06+rVV10": 5.4, "rev-vdW-DF2": 5.6, "RPBE": 4.67}, {"member": "Co", "r²SCAN+rVV10": 6.09, "HSE06+rVV10": 5.44, "rev-vdW-DF2": 5.47, "RPBE": 4.45}, {"member": "Ni", "r²SCAN+rVV10": 6.5, "HSE06+rVV10": 5.7, "rev-vdW-DF2": 6.05, "RPBE": 4.96}, {"member": "Cu", "r²SCAN+rVV10": 5.8, "HSE06+rVV10": 5.09, "rev-vdW-DF2": 4.73, "RPBE": 3.81}, {"member": "Zn", "r²SCAN+rVV10": 3.3, "HSE06+rVV10": 2.9, "rev-vdW-DF2": 2.22, "RPBE": 1.39}, {"member": "Ga", "r²SCAN+rVV10": 4.71, "HSE06+rVV10": 4.6, "rev-vdW-DF2": 3.79, "RPBE": 2.91}, {"member": "Sr", "r²SCAN+rVV10": 3.33, "HSE06+rVV10": 3.22, "rev-vdW-DF2": 2.79, "RPBE": 2.25}, {"member": "Y", "r²SCAN+rVV10": 5.79, "HSE06+rVV10": 5.82, "rev-vdW-DF2": 5.21, "RPBE": 4.3}, {"member": "Zr", "r²SCAN+rVV10": 8.13, "HSE06+rVV10": 8.53, "rev-vdW-DF2": 7.94, "RPBE": 6.88}, {"member": "Nb", "r²SCAN+rVV10": 8.29, "HSE06+rVV10": 8.44, "rev-vdW-DF2": 8.22, "RPBE": 7.0}, {"member": "Mo", "r²SCAN+rVV10": 6.78, "HSE06+rVV10": 6.85, "rev-vdW-DF2": 6.83, "RPBE": 5.63}, {"member": "Ru", "r²SCAN+rVV10": 7.76, "HSE06+rVV10": 7.45, "rev-vdW-DF2": 7.84, "RPBE": 6.54}, {"member": "Rh", "r²SCAN+rVV10": 6.88, "HSE06+rVV10": 6.49, "rev-vdW-DF2": 6.79, "RPBE": 5.51}, {"member": "Pd", "r²SCAN+rVV10": 5.01, "HSE06+rVV10": 4.41, "rev-vdW-DF2": 4.25, "RPBE": 3.05}, {"member": "Ag", "r²SCAN+rVV10": 3.09, "HSE06+rVV10": 2.85, "rev-vdW-DF2": 2.34, "RPBE": 1.15}, {"member": "Cd", "r²SCAN+rVV10": 1.4, "HSE06+rVV10": 1.29, "rev-vdW-DF2": 0.49, "RPBE": -0.55}, {"member": "In", "r²SCAN+rVV10": 2.47, "HSE06+rVV10": 2.49, "rev-vdW-DF2": 1.72, "RPBE": 0.71}, {"member": "Sn", "r²SCAN+rVV10": 3.98, "HSE06+rVV10": 4.25, "rev-vdW-DF2": 3.32, "RPBE": 2.27}, {"member": "Sb", "r²SCAN+rVV10": 4.22, "HSE06+rVV10": 4.37, "rev-vdW-DF2": 3.83, "RPBE": 2.81}, {"member": "Cs", "r²SCAN+rVV10": 2.64, "HSE06+rVV10": 2.6, "rev-vdW-DF2": 2.39, "RPBE": 1.95}, {"member": "Hf", "r²SCAN+rVV10": 8.66, "HSE06+rVV10": 8.76, "rev-vdW-DF2": 7.92, "RPBE": 6.93}, {"member": "W", "r²SCAN+rVV10": 8.51, "HSE06+rVV10": 8.57, "rev-vdW-DF2": 8.56, "RPBE": 7.19}, {"member": "Re", "r²SCAN+rVV10": 8.39, "HSE06+rVV10": 8.18, "rev-vdW-DF2": 8.02, "RPBE": 6.83}, {"member": "Ir", "r²SCAN+rVV10": 8.61, "HSE06+rVV10": 8.46, "rev-vdW-DF2": 8.36, "RPBE": 7.09}, {"member": "Pt", "r²SCAN+rVV10": 7.72, "HSE06+rVV10": 7.47, "rev-vdW-DF2": 7.09, "RPBE": 5.86}, {"member": "Au", "r²SCAN+rVV10": 5.08, "HSE06+rVV10": 4.98, "rev-vdW-DF2": 4.19, "RPBE": 2.97}, {"member": "Pb", "r²SCAN+rVV10": 2.97, "HSE06+rVV10": 2.86, "rev-vdW-DF2": 2.72, "RPBE": 1.74}, {"member": "Bi", "r²SCAN+rVV10": 3.17, "HSE06+rVV10": 3.38, "rev-vdW-DF2": 2.95, "RPBE": 1.89}], "agreement": {"margin": 0.1, "all methods": {"on_each_member's_sign": {"agree": 38, "disagree": 1}, "on_each_pair's_order": {"agree": 660, "disagree": 39, "too_close_to_tell": 42}}, "HSE06+rVV10 against r²SCAN+rVV10": {"on_each_member's_sign": {"agree": 39, "disagree": 0}, "on_each_pair's_order": {"agree": 694, "disagree": 14, "too_close_to_tell": 33}, "mean_difference": -0.183, "mean_absolute_difference_as_percent_of_the_mean_size": 4.9, "mean_absolute_difference_in_changes_between_members_as_percent_of_their_mean_size": 12.9}, "rev-vdW-DF2 against r²SCAN+rVV10": {"on_each_member's_sign": {"agree": 39, "disagree": 0}, "on_each_pair's_order": {"agree": 694, "disagree": 11, "too_close_to_tell": 36}, "mean_difference": -0.462, "mean_absolute_difference_as_percent_of_the_mean_size": 9.0, "mean_absolute_difference_in_changes_between_members_as_percent_of_their_mean_size": 15.0}, "RPBE against r²SCAN+rVV10": {"on_each_member's_sign": {"agree": 38, "disagree": 1}, "on_each_pair's_order": {"agree": 684, "disagree": 20, "too_close_to_tell": 37}, "mean_difference": -1.41, "mean_absolute_difference_as_percent_of_the_mean_size": 26.9, "mean_absolute_difference_in_changes_between_members_as_percent_of_their_mean_size": 18.6}}}]}